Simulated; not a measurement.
{"formula": "Pd8As2S", "space_group": "C2/m", "property": "plasma frequency and Fermi velocity", "method": {"name": "r²SCAN", "program": "The DFT code and BoltzTraP2 26.3.1", "known_error": "In our tests on 28 metals, its plasma frequencies missed the measured ones by 13% in the median and were mostly too high, most of all in the magnets Fe and FeSn, at 1.7 and 2.6 times the measured."}, "notes": ["BoltzTraP2 interpolated the bands from 947 irreducible k-points. The sums over the Fermi surface are at 300 K, without spin–orbit coupling. The plasma frequency is Drude's, unscreened. All electrons are taken to have one mean free path λ, which isn't calculated. Correlations that make electrons heavier are left out."], "structure": {"cell": {"a": 14.743, "b": 4.08, "c": 5.968, "beta": 110.09}, "sites": [["Pd", "4i", 0.0888, 0, 0.4458], ["Pd", "4i", 0.1716, 0, 0.9673], ["Pd", "4i", 0.2978, 0, 0.688], ["Pd", "4i", 0.4677, 0, 0.2005], ["As", "4i", 0.3241, 0, 0.3127], ["S", "2a", 0, 0, 0]], "relaxed_in": "r²SCAN", "starting_structure": "a calculated one from the Alexandria database"}, "values": {"plasma_frequency_eV": 3.52, "rms_fermi_velocity_1e5_m_per_s": 3.8, "resistivity_times_mean_free_path_1e-16_ohm_m2": 16.6, "lowest_plasma_frequency_eV": 2.69, "highest_plasma_frequency_eV": 3.96, "resistivity_times_mean_free_path_along_best_axis_1e-16_ohm_m2": 13.4, "resistivity_times_mean_free_path_along_worst_axis_1e-16_ohm_m2": 23.8}, "ground_state": {"method": "r²SCAN", "program": "dft", "energy_above_hull_meV_per_atom": 72, "magnetic_order": "none"}, "notes_on_the_results": {"notes": ["The plasma frequency is 3.96 eV at 12° from c, 3.78 along b and 2.69 at 12° from the normal to the bc plane, with a root mean square of 3.52. On their own k-mesh, these sums have 0.50 states per eV and atom at the Fermi level.", "The resistivity times λ is 13.4 × 10⁻¹⁶ Ω m² at 7° from c, 15.5 along b and 23.8 at 7° from the normal to the bc plane, with a harmonic mean of 16.6."]}, "run_times": {"this_property": ["r²SCAN single point with band energies, 5 runs (11 atoms, 315 k-points): from 14 s (bands at 352 k-points) to 26 s (bands at 947 k-points) on 16 vCPUs (AMD EPYC), summing to 87 s.", "BoltzTraP2, band interpolation and Boltzmann transport, 3 runs (11 atoms, 6 bands): from 3 s (128 irreducible k-points) to 6 s (947 irreducible k-points) on 4 vCPUs (AMD EPYC), summing to 13 s.", "Together these used 24 vCPU-minutes."]}}